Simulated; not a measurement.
{"formula": "Ag2HgSnS4", "space_group": "I-42m", "property": "surface energy and band edges", "of": {"face": "(0 0 1)", "termination": "half a plane of Ag, with 2 S at 1.51 Å beneath it as cut"}, "method": {"name": "r²SCAN+rVV10 on a slab, with HSE06 for the band edges that are marked so", "program": "dft", "known_error": "In our tests on ten faces, ionisation energies were on average 0.4 eV off in HSE06 and 0.8 in r²SCAN, and up to 1.1 and 1.7 too low (MgO), and seven faces' affinities 0.3 and 0.4 eV off on average, and up to 0.9 and 1.2; the surface energy is untested."}, "notes": ["The cut leaves half of one plane on each side, and a face that ends in a whole plane can have very different values.", "The cut breaks 12.2 Ag–S (2.53 Å) bonds per nm², for the two new faces together.", "The slab is bare and stoichiometric. A learned potential (PET-OMat) chose its cut and starting positions, from which r²SCAN+rVV10 relaxed it, with its middle held. A reconstruction may have been missed.", "The remaining notes are on the crystal's structure and ground state.", "The ground state's two gaps alone don't show whether spin–orbit coupling has inverted the bands.", "r²SCAN+rVV10 puts Cu's and Ag's filled d levels too high, so such a compound's gap is typically 0.6 to 1.1 eV too narrow, and can close."], "caution": "Some of these results are doubtful; see the notes after them.", "structure": {"cell": {"a": 5.719, "c": 11.889}, "sites": [["Ag", "4d", 0, 0.5, 0.25], ["Hg", "2a", 0, 0, 0], ["Sn", "2b", 0, 0, 0.5], ["S", "8i", 0.2385, 0.2385, 0.3772]], "relaxed_in": "r²SCAN+rVV10", "starting_structure": "a calculated one from the Alexandria database", "slab": {"atoms": 32, "thickness_A": 23.8, "surface_cell": {"a": 5.72, "b": 5.72, "gamma": 90.0}}}, "values": {"surface_energy_J_per_m2": 0.39, "ionisation_energy_eV": 5.34, "electron_affinity_eV": 5.07, "ionisation_energy_hse06_eV": 5.72, "electron_affinity_hse06_eV": 4.76, "gap_at_face_eV": 0.27, "tensile_surface_stress_averaged_over_directions_N_per_m": 0.2, "outer_atoms_move_out_from_slab_middle_A": {"Ag": -1.21}}, "ground_state": {"method": "r²SCAN+rVV10", "program": "dft", "energy_above_hull_meV_per_atom": 21, "magnetic_order": "none"}, "notes_on_the_results": {"notes": ["Relaxing moves Ag atoms by up to 1.2 Å, so the values are of a face that has rearranged, and may no longer end as it was cut.", "The values leave out spin–orbit coupling, which takes the crystal's gap from 0.27 to 0.24 eV, and can move both band edges. If it inverts the bands, the real face may have states that cross the gap."]}, "run_times": {"this_property": ["The learned potential PET-OMat, first guess at the structure, which DFT may not use (8 atoms): 9 s on 4 vCPUs (AMD EPYC).", "The learned potential PET-OMat, screening and relaxations of candidate slabs, 3 runs (at most 128 atoms): from 52 s (1 face) to 5.1 min (13 faces) on 16 vCPUs, summing to 7.2 min.", "r²SCAN+rVV10 relaxation in a fixed cell, 6 runs (cell with vacuum): from 16 s (24 atoms, 16 k-points, 4 steps) to 2.1 min (64 atoms, 12 k-points, 6 steps) on 16 vCPUs (AMD EPYC), summing to 6.0 min.", "r²SCAN+rVV10 single point, 11 runs: from 12 s (32 atoms, 25 k-points, cell with vacuum) to 3.8 min (64 atoms, 40 k-points, cell with vacuum) on 16 vCPUs, summing to 11 min.", "r²SCAN+rVV10 single point, 4 runs: from 13 s (8 atoms, 150 k-points) to 42 s (24 atoms, 9 k-points, cell with vacuum) on 4 vCPUs (AMD EPYC), summing to 88 s.", "r²SCAN+rVV10 single point with band energies, 3 runs (cell with vacuum): from 43 s (32 atoms, 25 k-points, bands at 28 k-points) to 2.2 min (64 atoms, 12 k-points, bands at 17 k-points) on 16 vCPUs (AMD EPYC), summing to 4.3 min.", "r²SCAN+rVV10 single point with band energies, 2 runs (8 atoms, bands at 1 k-point): 6 s (75 k-points) and 7 s (5×5×5 k-mesh) on 4 vCPUs (AMD EPYC).", "HSE06 single point with band energies, 2 runs (8 atoms, 75 k-points): 19 s (bands at 2 k-points) and 24 s (bands at 3 k-points) on 16 vCPUs (AMD EPYC).", "HSE06 single point, 4 runs: from 23 s (8 atoms, 75 k-points) to 42 min (48 atoms, 6 k-points, cell with vacuum) on 16 vCPUs (AMD EPYC), summing to 51 min.", "Together these used 21 vCPU-hours.", "These runs were for 3 cuts of its faces together."]}}